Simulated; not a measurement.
{"formula": "C14H12N2O8", "space_group": "P-1", "property": "spin–orbit splittings at the band edges", "method": {"name": "r²SCAN with spin–orbit coupling", "program": "dft", "known_error": "In our tests on 11 semiconductors with no atom heavier than tellurium, r²SCAN's split-off energies were typically 5% under the measured ones (in Carrier and Wei, arXiv:cond-mat/0403409), while its gaps are usually too narrow, and its spin splittings have had only one test against measurement (Sakano et al., arXiv:1205.3005)."}, "notes": ["The bands, and so the gap, were made self-consistent with spin–orbit coupling, with no atom moved.", "The crystal has an inversion, which with time reversal keeps every level twofold, so no band's spins are split.", "Coordinates of k are in the reciprocal axes of the conventional cell.", "The remaining notes are on the crystal's structure and ground state.", "In a crystal of molecules, the gap in r²SCAN+rVV10 was typically 35 to 45% narrower than by G₀W₀ in our tests."], "values": {"r²SCAN_gap_without_the_coupling_eV": 2.2, "r²SCAN_gap_with_the_coupling_eV": 2.2, "valence_top_at": "zone-boundary point k = (0.5, 0, −0.5)", "conduction_bottom_at": "zone-boundary point k = (0.5, 0, −0.5)", "valence_spin_splitting_meV": 0, "valence_spin_splitting_coefficient_α_eV_Å": 0, "conduction_spin_splitting_meV": 0, "conduction_spin_splitting_coefficient_α_eV_Å": 0}, "structure": {"cell": {"a": 3.587, "b": 9.712, "c": 10.355, "alpha": 116.48, "beta": 97.77, "gamma": 95.42}, "sites": [["C", "2i", 0.0453, 0.2106, 0.4924], ["C", "2i", 0.0327, 0.1876, 0.2567], ["C", "2i", 0.272, 0.3565, 0.5566], ["C", "2i", 0.2542, 0.3336, 0.3153], ["C", "2i", 0.3221, 0.7597, 0.1827], ["C", "2i", 0.3808, 0.4215, 0.4678], ["C", "2i", 0.4573, 0.7516, 0.044], ["H", "2i", 0.0702, 0.8858, 0.8599], ["H", "2i", 0.0572, 0.8427, 0.4438], ["H", "2i", 0.1606, 0.5414, 0.932], ["H", "2i", 0.2458, 0.9799, 0.6974], ["H", "2i", 0.3262, 0.3754, 0.2397], ["H", "2i", 0.3549, 0.4162, 0.6752], ["O", "2i", 0.0976, 0.6438, 0.1658], ["O", "2i", 0.33, 0.6206, 0.9208], ["O", "2i", 0.3318, 0.1416, 0.9535], ["O", "2i", 0.4492, 0.8831, 0.2997], ["N", "2i", 0.0656, 0.8697, 0.6542]], "relaxed_in": "r²SCAN+rVV10", "starting_structure": "a measured one from the Crystallography Open Database"}, "ground_state": {"method": "r²SCAN+rVV10", "program": "dft", "energy_above_hull_meV_per_atom": 195, "magnetic_order": "none"}, "notes_on_the_results": {"notes": ["Without the coupling, neither edge is a threefold level that lies clear of the other bands, so no split-off energy is given."]}, "run_times": {"this_property": ["r²SCAN single point, 2 runs (36 atoms): 6 s (40 k-points) and 15 s (144 k-points) on 16 vCPUs (AMD EPYC).", "r²SCAN single point with band energies, 2 runs (36 atoms, 40 k-points): 8 s (bands at 7 k-points) and 9 s (bands at 101 k-points) on 16 vCPUs (AMD EPYC).", "r²SCAN+SOC single point with band energies (36 atoms, 40 k-points, with a search for the band edges over many further k-points): 14 s on 16 vCPUs (AMD EPYC).", "Together these used 14 vCPU-minutes."]}}